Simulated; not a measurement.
{"formula": "LaZnSbO", "space_group": "P4/nmm", "property": "point defect", "of": {"defect": "Zr on La's site"}, "method": {"name": "HSE06 supercell at one k-point, with the atoms held where r²SCAN left them after a search in PBEsol, and corrected for its size", "program": "VASP 6.6.1, with our DFT code for the band gap and the permittivities, and pydefect 0.10.1 for the correction"}, "notes": ["Charges from +1 to −1 were calculated, in a supercell of 48 atoms whose images lie 9.5 Å apart. There, at one mean-value k-point, away from Γ, VASP relaxed nine defect structures with PBEsol, and then, with r²SCAN, the best at each charge that the defect held. A relaxation stops, often at its first step in the second functional, once it is predicted to gain under 4 meV more in the first or 8 meV in the second, and that gain is counted. One that runs out of steps may have up to 50 meV left. The size correction (after Kumagai and Oba) uses a static permittivity of 24 to 26 by axis, from our DFT code's perturbation theory with r²SCAN. That functional gives this crystal a direct gap of only 0.20 eV, so the permittivity is a rough one, from a coarse k-mesh that avoids the points of high symmetry.", "Where Zr has a partly filled d or f shell, its levels are less sure, since its structures and spins come from semilocal functionals, and a hybrid too can misplace such a shell.", "Only the nearest neighbours are listed, so longer bonds may be left out.", "The remaining notes are on the crystal's structure and ground state.", "With spin–orbit coupling a gap in r²SCAN is usually too narrow, so it needn't be nearer the real one than the gap without."], "caution": "Some of these results are doubtful; see the notes after them.", "structure": {"origin_choice": 2, "cell": {"a": 4.228, "c": 9.602}, "sites": [["La", "2c", 0.25, 0.25, 0.3796], ["Zn", "2a", 0.75, 0.25, 0], ["Sb", "2c", 0.25, 0.25, 0.8226], ["O", "2b", 0.75, 0.25, 0.5]], "relaxed_in": "r²SCAN", "starting_structure": "a calculated one from the Materials Project"}, "values": {"host_band_gap_eV": 0.58, "stable_charges": [1, 0], "further_charges_may_be_stable": true, "transition_levels": [{"charges": "+1/0", "above_valence_band_eV": null, "below_conduction_band_eV": null}]}, "ground_state": {"method": "r²SCAN", "program": "our DFT code", "energy_above_hull_meV_per_atom": 0, "magnetic_order": "none"}, "notes_on_the_results": {"notes": ["VASP then ran HSE06 on three of the defect's structures and on the perfect cell, with the atoms held. Those are the states that were stable in r²SCAN or might become so, with any other spin that lay lowest in PBEsol but that neither of the two could hold, and the hybrid hasn't tested any other charge. The valence-band top is the perfect cell's highest level, moved by r²SCAN's step from its k-point to the true top, and the gap of 0.6 eV is HSE06's by our DFT code. Spin–orbit coupling is left out, and may narrow that gap by up to a few tenths of an eV.", "As the Fermi level rises through the gap, the defect's charge goes from +1 to 0. (+1/0) isn't settled: at a charge of 0, not every starting structure settled in the search for a distortion that traps its electron. It isn't known whether the defect can turn negative.", "Counting from the valence-band top, the study from r²SCAN's energies, in the same gap, has (+1/0) at 0.54 eV.", "At a charge of +1, it has 4 O at 2.07 to 2.10 Å, where La had 4 O at 2.41 Å, and lies 0.4 Å off the site.", "These further numbers aren't settled. By HSE06's own states, at +1, 0 and −1, (+1/0) lies 0.04 eV inside the conduction band.", "The remaining notes are on the crystal's structure and ground state.", "In r²SCAN, a gap as narrow as this crystal's is often half the real one, or less."], "on_the_method": {"known_error": "Twenty donors' levels were 0.13 eV from measured ones on average, but the eight deeper than 0.1 eV were 0.3 off and the worst 1.2."}}, "run_times": {"this_property": ["Our DFT code, r²SCAN single point (8 atoms, 64 k-points): 8 s on 4 vCPUs (Intel Xeon).", "Our DFT code, HSE06 single point (8 atoms, 147 k-points): 2.0 min on 16 vCPUs (Intel Xeon).", "Our DFT code, HSE06 single point with band energies, 5 runs (8 atoms, 147 k-points): from 2.5 min (bands at 5 k-points) to 4.9 min (bands at 9 k-points) on 16 vCPUs (Intel Xeon), summing to 19 min.", "Our DFT code, r²SCAN single point with band energies (8 atoms, 147 k-points, bands at 4 k-points): 11 s on 4 vCPUs (Intel Xeon).", "Our DFT code, r²SCAN DFPT permittivity and Born charges with their ground state (8 atoms, 75 k-points): 5.6 min on 4 vCPUs (Intel Xeon).", "Our DFT code, r²SCAN DFPT Γ-point phonons with their ground state (8 atoms, 75 k-points): 6.2 min on 16 vCPUs (Intel Xeon).", "pydefect, finite-size charge corrections, 13 runs: 2 to 5 s each on 4 vCPUs, summing to 31 s.", "Its runs, timed or not, include those on the perfect crystal, and the semilocal search for the defect's structures."]}}